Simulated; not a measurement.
{"formula": "Cs3NaPu2O9", "space_group": "P-3m1", "property": "effective masses", "method": {"name": "r²SCAN without spin–orbit coupling or phonons, as the bare bands' conductivity masses, averaged over each edge's carriers at 300 K", "program": "The DFT code and BoltzTraP2 26.3.1"}, "notes": ["A carrier's mass is the harmonic mean over directions.", "The distance to the next band is the least at one k-point, among the states within 0.1 eV of the edge.", "The moments are held in their order, which a real crystal may have lost at 300 K. Another order, even of nearly the same energy, can halve or double a heavy mass.", "In reality an actinide's 5f bands are much changed by spin–orbit coupling and by correlation, which are left out, so the figures for any edge that is made of them are only a rough guide.", "The remaining notes are on the crystal's structure and ground state.", "A partly filled 5f shell has several states in r²SCAN, and a calculation can end in one that is up to 0.1 eV per atom above the lowest, with another gap and another ranking of the magnetic orders.", "r²SCAN puts the filled 5f levels of plutonium too high and the empty ones too low, so the real gap may be much wider than r²SCAN's, as it was by 1.5 to 2 eV in our tests of three dioxides.", "With spin–orbit coupling a gap in r²SCAN is usually too narrow, so it needn't be nearer the real one than the gap without.", "r²SCAN can choose the wrong magnetic order, or give one to a crystal that really has none."], "caution": "Some of these results are doubtful; see the notes after them.", "values": {"electron_mass_mₑ": 4.1, "electron_masses_by_direction_mₑ": {"in the ab plane": 2.9, "along c": 37}, "electron_density_of_states_mass_mₑ": 7.0, "effective_density_of_conduction_states_at_300_K_per_cm3": 4.6e+20, "conduction_bottom_at": "A", "distance_to_the_next_conduction_band_of_its_spin_eV": 0.0, "hole_mass_mₑ": 3.9, "hole_masses_by_direction_mₑ": {"in the ab plane": 3.8, "along c": 3.9}, "hole_density_of_states_mass_mₑ": 9.0, "effective_density_of_valence_states_at_300_K_per_cm3": 6.8e+20, "valence_top_at": "A", "distance_to_the_next_valence_band_of_its_spin_eV": 0.0}, "structure": {"cell": {"a": 6.249, "c": 7.742}, "sites": [["Cs", "1a", 0, 0, 0], ["Cs", "2d", "1/3", "2/3", 0.3504], ["Na", "1b", 0, 0, 0.5], ["Pu", "2d", "1/3", "2/3", 0.8487], ["O", "3e", 0.5, 0, 0], ["O", "6i", 0.1895, 0.8105, 0.7044]], "relaxed_in": "r²SCAN", "starting_structure": "a calculated one from the Alexandria database"}, "ground_state": {"method": "r²SCAN", "program": "dft", "energy_above_hull_meV_per_atom": 53, "magnetic_order": "antiferromagnetic"}, "notes_on_the_results": {"notes": ["Two bands of one spin meet at the conduction bottom, to within 5 meV.", "Two bands of one spin meet at the valence top, to within 5 meV.", "The gap of these bands, 1.62 eV, is well under HSE06's, 2.72, so their edges may be other states than the real ones, or have other shapes.", "The remaining notes are on the crystal's structure and ground state.", "The ground state's moments on plutonium are the spins alone, without the orbital moments that spin–orbit coupling brings. The real moments on plutonium, and their order, may be quite different, or they may vanish."], "on_the_method": {"known_error": "We have no test on magnets or on bands as narrow as its electrons' and holes', whose masses depend strongly on the functional, and whose real carriers often hop as small polarons."}}, "run_times": {"this_property": ["r²SCAN single point with band energies, 5 runs (15 atoms, 144 k-points, spin-polarised): from 38 s (bands at 38 k-points) to 2.7 min (bands at 320 k-points) on 16 vCPUs (Intel Xeon), summing to 8.3 min.", "BoltzTraP2, band interpolation and Boltzmann transport (15 atoms, 20 bands, 481 irreducible k-points): 12 s on 4 vCPUs (AMD EPYC).", "Together these used 2.2 vCPU-hours."]}}